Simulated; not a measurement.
{"formula": "Rb3Sr2PaSe6", "space_group": "C2/m", "property": "band gap", "method": {"name": "HSE06, without phonons or spin–orbit coupling, but for the values that name the coupling", "program": "dft", "known_error": "In our three tests on gaps that end in an empty f level, HSE06 without spin–orbit coupling lay 0 to 1.1 eV above the measured optical gap."}, "notes": ["The change that spin–orbit coupling makes to the gap is from HSE06 made self-consistent with it.", "Coordinates of k are in the reciprocal axes of the conventional cell.", "The remaining notes are on the crystal's structure and ground state.", "Few compounds of Pa have been made, so a missing competing phase is likelier than usual."], "structure": {"cell": {"a": 7.632, "b": 13.194, "c": 8.248, "beta": 107.95}, "sites": [["Rb", "2a", 0, 0, 0], ["Rb", "4g", 0, 0.3256, 0], ["Sr", "4h", 0, 0.1658, 0.5], ["Pa", "2d", 0, 0.5, 0.5], ["Se", "4i", 0.2668, 0, 0.7048], ["Se", "8j", 0.2191, 0.3482, 0.7023]], "relaxed_in": "r²SCAN+rVV10", "starting_structure": "a calculated one from the Alexandria database"}, "values": {"band_gap_eV": 2.99, "gap_type": "direct", "valence_top_at": "zone-boundary point k = (0, 1, 0.5)", "conduction_bottom_at": "zone-boundary point k = (0, 1, 0.5)", "least_direct_gap_eV": 2.99, "band_gap_with_spin_orbit_eV": 2.83, "gap_type_with_spin_orbit": "indirect, but nearly direct", "least_direct_gap_with_spin_orbit_eV": 2.85}, "ground_state": {"method": "r²SCAN+rVV10", "program": "dft", "energy_above_hull_meV_per_atom": 0, "band_gap_eV": 1.99, "band_gap_with_spin_orbit_eV": 1.84, "magnetic_order": "none"}, "run_times": {"this_property": ["HSE06 single point with band energies, 2 runs (12 atoms): 40 s (12 k-points, bands at 2 k-points) and 4.0 min (3×3×3 k-mesh, bands at 7 k-points) on 16 vCPUs.", "HSE06+SOC single point with band energies (12 atoms, 12 k-points, bands at 2 k-points): 4.4 min on 32 vCPUs (Intel Xeon).", "Together these used 3.6 vCPU-hours."]}}